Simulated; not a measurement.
{"formula": "YPdPtZn", "space_group": "R3m", "property": "orbital make-up of the electronic states", "method": {"name": "r²SCAN, with Löwdin's projections of the states", "program": "our DFT code", "known_error": "In our tests on 61 crystals, our DFT code and VASP agreed within 0.05 eV on a centre and 1 point on a share nine times in ten, but another choice of orbitals often changes a share by 10 to 60% of itself, and typically moves a centre by 0.1 eV, or by 0.3 for an early metal's d and 0.7 for a metal's p."}, "notes": ["Our DFT code projects the states on free atoms' orbitals, made orthogonal by Löwdin's method, and our own script averages over energy, so counts and shares are approximate.", "A shell's centre is the mean energy of the middle 80% of its filled states, over all its element's atoms, and its marks are the means around their 10% and 90% points. Its count includes its share of the bonds, so a formally empty shell has one too.", "In our tests against measurement (in arXiv:1505.05245 and arXiv:2007.11150), r²SCAN put the d states of Zn and Cd 1.6 to 3.2 eV too high.", "Energies are from the Fermi level, and states are counted down to −12 eV, or −17 for Y 4d and Zn 3d. A shell may have gaps between its marks, so its centre is a mean and needn't be a level. Weight in a distant band can pull a mark far out, and the centre too.", "Densities of states are of both spins, and are converged to about 5%, except beside narrow peaks and in dips. Those at the Fermi level are averaged over about 0.1 eV, so beside a steep edge they take in its tail.", "The d shell of Y is wide enough to take in part of the neighbours' states, so its weight in the filled states and at the Fermi level can be too high.", "These states are calculated without spin–orbit coupling, which would split Pt 5d."], "caution": "Some of these results are doubtful; see the notes after them.", "structure": {"cell": {"a": 4.373, "c": 13.528}, "sites": [["Y", "3a", 0, 0, 0], ["Pd", "3a", 0, 0, 0.2146], ["Pt", "3a", 0, 0, 0.7834], ["Zn", "3a", 0, 0, 0.4935]], "relaxed_in": "r²SCAN", "starting_structure": "a calculated one from the Alexandria database"}, "values": {"filled_shells": {"Y 4d": {"electrons_per_atom": 2.0, "centre_eV": -2.77, "lower_mark_eV": -5.6, "upper_mark_eV": -0.4}, "Pd 4d": {"electrons_per_atom": 9.4, "centre_eV": -3.12, "lower_mark_eV": -4.7, "upper_mark_eV": -1.9}, "Pt 5d": {"electrons_per_atom": 9.2, "centre_eV": -3.3, "lower_mark_eV": -4.9, "upper_mark_eV": -1.9}, "Zn 3d": {"electrons_per_atom": 10.0, "centre_eV": -7.31, "lower_mark_eV": -7.5, "upper_mark_eV": -6.6}}, "states_at_the_fermi_level_per_eV_per_atom": 0.4, "mean_states_per_eV_per_atom_in_ranges_from_the_fermi_level": {"−1.5 to 0 eV": 0.37, "−0.3 to 0 eV": 0.39, "0 to 0.3 eV": 0.39, "0 to 1.5 eV": 0.47}, "shares_at_the_fermi_level_percent": {"Y 4d": 41, "Pt 5d": 10, "Pd 4d": 8, "Zn 3d": 1, "the rest": 40}, "states_at_the_fermi_level_per_eV_per_atom_of_its_element": {"Y 4d": 0.64, "Pd 4d": 0.13, "Pt 5d": 0.17, "Zn 3d": 0.01}}, "ground_state": {"method": "r²SCAN", "program": "our DFT code", "energy_above_hull_meV_per_atom": 81, "magnetic_order": "none"}, "notes_on_the_results": {"notes": ["Within 1.5 eV of the Fermi level the density of states, per eV and atom and averaged over about 0.1 eV, is highest (0.58) at the lower end of that range. Within 1.5 eV of the Fermi level it is lowest (0.30) at −0.60 eV.", "The rest of the states lies in shells that aren't named, such as most elements' outer s, or in no orbital, as between the atoms. At the Fermi level it is so large that the named shells are a poor description. Most metals' empty p shells aren't projected on, so their neighbours' counts and shares take in part of that weight."]}, "run_times": {"this_property": ["Our DFT code, r²SCAN single point with density of states (4 atoms, 10×10×10 k-mesh, 18×18×18 k-mesh for the density of states): 80 s on 4 vCPUs (Intel Xeon)."]}}